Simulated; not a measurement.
{"formula": "Ba2SrSb2", "space_group": "P4/mbm", "property": "orbital make-up of the electronic states", "method": {"name": "r²SCAN+rVV10, with Löwdin's projections of the states", "program": "our DFT code", "known_error": "In our tests on 61 crystals, our DFT code and VASP agreed within 0.05 eV on a centre and 1 point on a share nine times in ten, but another choice of orbitals often changes a share by 10 to 60% of itself, and typically moves a centre by 0.1 eV, or by 0.3 for an early metal's d and 0.7 for a metal's p."}, "notes": ["Our DFT code projects the states on free atoms' orbitals, made orthogonal by Löwdin's method, and our own script averages over energy, so counts and shares are approximate.", "A shell's centre is the mean energy of the middle 80% of its filled states, over all its element's atoms, and its marks are the means around their 10% and 90% points. Its count includes its share of the bonds, so a formally empty shell has one too.", "Energies are from the Fermi level, and states are counted down to −17 eV. A shell may have gaps between its marks, so its centre is a mean and needn't be a level. Weight in a distant band can pull a mark far out, and the centre too.", "Densities of states are of both spins, and are converged to about 5%, except beside narrow peaks and in dips. Those at the Fermi level are averaged over about 0.1 eV, so beside a steep edge they take in its tail.", "The rest of the states lies in shells that aren't named, such as most elements' outer s, or in no orbital, as between the atoms. Most metals' empty p shells aren't projected on, so their neighbours' counts and shares take in part of that weight.", "The empty d shells of Ba and Sr are projected on for the shares, and not for the counts.", "The d shells of Ba and Sr are wide enough to take in part of the neighbours' states, so their weight at the Fermi level can be too high.", "These states are calculated without spin–orbit coupling, which would split Ba 5p and Sb 5p."], "caution": "The crystal's structure or ground state is in some doubt; see the notes after the results.", "values": {"filled_shells": {"Ba 5p": {"electrons_per_atom": 6.0, "centre_eV": -13.54, "lower_mark_eV": -14.1, "upper_mark_eV": -13.2}, "Sb 5s": {"electrons_per_atom": 1.8, "centre_eV": -8.09, "lower_mark_eV": -8.3, "upper_mark_eV": -7.8}, "Sb 5p": {"electrons_per_atom": 4.9, "centre_eV": -1.26, "lower_mark_eV": -2.2, "upper_mark_eV": -0.5}}, "states_at_the_fermi_level_per_eV_per_atom": 0.076, "mean_states_per_eV_per_atom_in_ranges_from_the_fermi_level": {"−1.5 to 0 eV": 0.99, "−0.3 to 0 eV": 0.16, "0 to 0.3 eV": 0.16, "0 to 1.5 eV": 0.34}, "shares_at_the_fermi_level_percent": {"Sb 5p": 48, "Sr 4d": 22, "Ba 5d": 20, "the rest": 10}, "states_at_the_fermi_level_per_eV_per_atom_of_its_element": {"Ba 5d": 0.038, "Sr 4d": 0.085, "Sb 5s": 0.001, "Sb 5p": 0.091}}, "structure": {"cell": {"a": 9.257, "c": 4.649}, "sites": [["Ba", "4g", 0.1319, 0.6319, 0], ["Sr", "2b", 0, 0, 0.5], ["Sb", "4h", 0.3282, 0.8282, 0.5]], "relaxed_in": "r²SCAN+rVV10", "starting_structure": "a calculated one from the Alexandria database"}, "ground_state": {"method": "r²SCAN+rVV10", "program": "our DFT code", "energy_above_hull_meV_per_atom": 98, "magnetic_order": "none"}, "notes_on_the_results": {"notes": ["Within 1.5 eV of the Fermi level the density of states, per eV and atom and averaged over about 0.1 eV, is highest (1.64) at −1.20 eV. It stays above half of that from −1.93 to −0.33 eV, which reaches beyond those 1.5 eV. Within 1.5 eV of the Fermi level it is lowest (0.071) at −0.05 eV.", "The remaining notes are on the crystal's structure and ground state.", "Another structure of this formula, one from Alexandria in space group P2_1/c, lies 48 meV per atom below the crystal.", "The ground state's bands, in r²SCAN+rVV10, touch or overlap only slightly, and that functional can close a real gap."]}, "run_times": {"this_property": ["Our DFT code, r²SCAN+rVV10 single point with density of states, 2 runs (10 atoms, 128 k-points, 686-point k-mesh for the density of states): 21 to 66 s each on 16 vCPUs.", "Of these, the runs added for the analysis of the shells (methods run: r²SCAN+rVV10) used 5.6 vCPU-minutes.", "Of these, the runs added for the analysis of the Fermi level (methods run: r²SCAN+rVV10) used 18 vCPU-minutes.", "A calculation may also rest on runs that weren't added for it."]}}